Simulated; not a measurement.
{"formula": "HgNpSnI6", "space_group": "P312", "property": "band gap", "method": {"name": "HSE06, without phonons or spin–orbit coupling", "program": "dft", "known_error": "We have no test on such magnets, and in our tests on four magnetic dioxides of actinides HSE06 missed the measured gap by 0.3 eV on average."}, "notes": ["Whether the gap is direct is judged in the zone of the magnetic cell, which is twice as large as the crystal's primitive cell and folds its bands.", "HSE06 with spin–orbit coupling isn't set up here for magnets.", "Spin–orbit coupling, which is left out, splits a partly filled f shell, and may change this gap markedly.", "The remaining notes are on the crystal's structure and ground state.", "A partly filled 5f shell has several states in r²SCAN, and a calculation can end in one that is up to 0.1 eV per atom above the lowest, with another gap and another ranking of the magnetic orders.", "The ground state's moments on neptunium are the spins alone, without the orbital moments that spin–orbit coupling brings. The real moments on neptunium, and their order, may be quite different, or they may vanish.", "r²SCAN puts the filled 5f levels of neptunium too high and the empty ones too low, so the real gap may be much wider than r²SCAN's, as it was by 1.5 to 2 eV in our tests of three dioxides.", "The ground state's band edges weren't searched for again with spin–orbit coupling, so its gap with that may be too wide. The ground state's two gaps alone don't show whether spin–orbit coupling has inverted the bands.", "r²SCAN+rVV10 can choose the wrong magnetic order, or give one to a crystal that really has none."], "caution": "Some of these results are doubtful; see the notes after them.", "structure": {"cell": {"a": 7.921, "c": 7.458}, "sites": [["Hg", "1a", 0, 0, 0], ["Np", "1d", "1/3", "2/3", 0.5], ["Sn", "1f", "2/3", "1/3", 0.5], ["I", "6l", 0.0133, 0.3688, 0.2646]], "relaxed_in": "r²SCAN+rVV10", "starting_structure": "a calculated one from the Alexandria database"}, "values": {"band_gap_eV": 0.28, "gap_type": "indirect", "least_direct_gap_eV": 0.5, "band_gap_with_spin_orbit_eV": null}, "ground_state": {"method": "r²SCAN+rVV10", "program": "dft", "energy_above_hull_meV_per_atom": 124, "band_gap_eV": 0.15, "band_gap_with_spin_orbit_eV": 0.21, "magnetic_order": "antiferromagnetic"}, "notes_on_the_results": {"notes": ["HSE06's state is the lower of two that were found with the d or f orbitals filled differently, by 2 meV per atom.", "The remaining notes are on the crystal's structure and ground state.", "The crystal's relaxation moved far from the starting structure."]}, "run_times": {"this_property": ["HSE06 single point with band energies, 3 runs (18 atoms, 8 k-points, spin-polarised): from 15 min (bands at 4 k-points) to 37 min (bands at 7 k-points) on 32 vCPUs (Intel Xeon), summing to 83 min.", "PBEsol+U single point, 2 runs (18 atoms, 4 k-points, spin-polarised): 47 s to 4.2 min each on 4 vCPUs (Intel Xeon).", "PBEsol+U search for the lowest filling of the orbitals (18 atoms, 4 k-points, spin-polarised, light settings): 87 s on 4 vCPUs (Intel Xeon).", "Together these used 45 vCPU-hours."]}}